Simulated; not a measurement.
{"formula": "FrK4Br5", "space_group": "Immm", "property": "relaxed structure and formation energy", "method": {"name": "r²SCAN+rVV10", "program": "dft", "known_error": "On compounds with a large volume per atom in our tests, it missed measured formation enthalpies by 0.06 eV per atom and volumes by 1.7% on average."}, "notes": ["A learned potential took the relaxation's first steps, and DFT finished it. No distortion of lower symmetry was looked for, except any that an order of spins or orbitals brings, so the crystal may be unstable against one.", "The values with spin–orbit coupling rest on a further run, with no atom moved. All the others leave it out.", "The hull is built from a list of measured and predicted phases of these elements, in the same method. Most of those were relaxed by a learned potential and then loosely by DFT, which in a few left the potential's cell as it was.", "A label such as K1 counts that element's sites, in the structure's order.", "The formation energy is relative to bcc Fr (a calculated form, as the solid has never been made), bcc K and solid Br₂.", "Our list of phases has no other structure of this formula, so none was compared.", "Nearly all the compounds of Fr from which the hull is built are copies of like elements' compounds, so a missing competing phase is likelier than usual.", "Francium has no stable isotope, so this crystal is radioactive.", "The gap of a halide in r²SCAN+rVV10 is typically 25 to 35% too narrow, by our tests.", "With spin–orbit coupling a gap in r²SCAN+rVV10 is usually too narrow, so it needn't be nearer the real one than the gap without."], "values": {"formation_energy_eV_per_atom": -1.947, "energy_above_hull_meV_per_atom": 35, "band_gap_eV": 4.59, "gap_is_direct": false, "least_direct_gap_eV": 4.64, "density_g_per_cm3": 3.38, "volume_Å3_per_atom": 38.26, "magnetic_order": "none", "formation_energy_with_spin_orbit_eV_per_atom": -1.945, "band_gap_with_spin_orbit_eV": 4.43, "least_direct_gap_with_spin_orbit_eV": 4.49, "dimensions_of_bonding": 3, "is_polar": false, "nearest_neighbours_Å": {"K–Br": 3.23, "Fr–Br": 3.41}, "neighbours": {"Fr": "6 Br (2 at 3.41 and 4 at 3.60 Å) [FrBr₆ octahedron, angles 81 to 99°]", "K1": "6 Br (2 at 3.23, 2 at 3.28 and 2 at 3.41 Å) [KBr₆ octahedron]", "K2": "6 Br (2 at 3.27, 2 at 3.39 and 2 at 3.42 Å) [KBr₆ octahedron, angles 87 to 93°]", "Br1": "4 K at 3.39 Å and 2 Fr at 3.41 Å", "Br2": "4 K (2 at 3.23 and 2 at 3.42 Å) and 2 Fr at 3.60 Å", "Br3": "6 K (2 at 3.27, 2 at 3.28 and 2 at 3.41 Å)"}, "lowest_mixture_of_other_formulas": [{"formula": "KBr", "space_group": "Fm-3m", "share_of_atoms": 0.8, "formation_energy_eV_per_atom": -1.979, "structure_is_from": "the Materials Project"}, {"formula": "FrBr", "space_group": "Pm-3m", "share_of_atoms": 0.2, "formation_energy_eV_per_atom": -1.992, "structure_is_by_analogy": true}], "energy_above_that_mixture_meV_per_atom": 35}, "structure": {"cell": {"a": 4.698, "b": 6.815, "c": 23.902}, "sites": [["Fr", "2a", 0, 0, 0], ["K", "4i", 0, 0, 0.2068], ["K", "4i", 0, 0, 0.3975], ["Br", "2d", 0.5, 0, 0.5], ["Br", "4j", 0.5, 0, 0.1142], ["Br", "4j", 0.5, 0, 0.3025]], "relaxed_in": "r²SCAN+rVV10", "before_relaxation": {"source": "a guess, made by putting other elements into another crystal's structure, with its cell estimated from like compounds, by learned potentials and a fit to DFT's volumes", "space_group": "Immm", "cell": {"a": 4.787, "b": 6.865, "c": 24.13}, "sites": [["Fr", "2a", 0, 0, 0], ["K", "4i", 0, 0, 0.2053], ["K", "4i", 0, 0, 0.398], ["Br", "2d", 0.5, 0, 0.5], ["Br", "4j", 0.5, 0, 0.1113], ["Br", "4j", 0.5, 0, 0.3027]]}}, "notes_on_the_results": {"notes": ["The relaxed crystal is itself among the listed phases, one built by analogy with a form of CsK₄Br₅.", "No moments survive from a start with parallel spins.", "The band gap is indirect, from the zone-boundary point k = (0.5, 0, 0.5) to Γ. The least direct gap lies at Γ. Here k is in the reciprocal axes of the conventional cell."]}, "run_times": {"relaxation_and_ground_state": ["The learned potential PET-MAD, first guess at the structure, which DFT may not use (10 atoms): 15 s on 4 vCPUs (Intel Xeon).", "r²SCAN+rVV10 single point, 2 runs (10 atoms): 21 s (15 k-points) and 53 s (25 k-points, spin-polarised) on 4 vCPUs (Intel Xeon).", "r²SCAN+rVV10 relaxation (10 atoms, 25 k-points, 6 steps): 2.2 min on 4 vCPUs (Intel Xeon).", "r²SCAN+rVV10 relaxation (10 atoms, 96 k-points, 2 steps): 23 s on 16 vCPUs (Intel Xeon).", "r²SCAN+rVV10 single point with band energies (10 atoms, 25 k-points, bands at 59 k-points): 13 s on 16 vCPUs (Intel Xeon).", "r²SCAN+rVV10 single point with band energies (10 atoms, 25 k-points, bands at 26 k-points): 25 s on 4 vCPUs (Intel Xeon).", "r²SCAN+rVV10+SOC single point with band energies, 2 runs (10 atoms, 15 k-points): 50 s (bands at 11 k-points) and 2.1 min (with a search for the band edges over many further k-points) on 16 vCPUs (Intel Xeon).", "Together these used 73 vCPU-minutes."]}}